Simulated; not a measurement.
{"formula": "La2MgIr4Ge3", "space_group": "P-4m2", "property": "electric field gradients and quadrupole couplings", "method": {"name": "r²SCAN", "program": "dft", "known_error": "These runs use's own PAW data, which differ from the ground state's."}, "notes": ["The gradients are for atoms at rest. Vzz is the tensor's principal value of largest size. A coupling is the size of eQVzz/h, for the isotope's tabulated quadrupole moment Q (Stone, IAEA, INDC(NDS)-0833, 2021). A site's number counts its element's sites in the structure's order.", "Spin–orbit coupling is left out, which can move the gradients at and beside Ir. In our tests it moved some heavy elements' by next to nothing, and Bi's in Bi₂Se₃ by over half."], "caution": "Some of these results are doubtful; see the notes after them.", "structure": {"cell": {"a": 4.211, "c": 10.675}, "sites": [["La", "2g", 0, 0.5, 0.2516], ["Mg", "1a", 0, 0, 0], ["Ir", "1c", 0.5, 0.5, 0.5], ["Ir", "1d", 0, 0, 0.5], ["Ir", "2g", 0, 0.5, 0.857], ["Ge", "1b", 0.5, 0.5, 0], ["Ge", "2g", 0, 0.5, 0.6245]], "relaxed_in": "r²SCAN", "starting_structure": "a calculated one from the Alexandria database"}, "values": {"sites": {"La": {"Vzz_1e21_V_per_m2": 5.38, "asymmetry": 0.94, "isotope": "139La", "quadrupole_coupling_size_MHz": 26.8, "highest_NQR_line_MHz": 5.2}, "Mg": {"Vzz_1e21_V_per_m2": 0.1, "asymmetry": 0.0, "isotope": "25Mg", "quadrupole_coupling_size_MHz": 0.478, "highest_NQR_line_MHz": 0.143}, "Ir1": {"Vzz_1e21_V_per_m2": 9.56, "asymmetry": 0.0, "Vzz_axis": "along c", "isotope": "191Ir", "quadrupole_coupling_size_MHz": 189, "highest_NQR_line_MHz": 94.3}, "Ir2": {"Vzz_1e21_V_per_m2": 6.96, "asymmetry": 0.0, "Vzz_axis": "along c", "isotope": "191Ir", "quadrupole_coupling_size_MHz": 137, "highest_NQR_line_MHz": 68.7}, "Ir3": {"Vzz_1e21_V_per_m2": 27.3, "asymmetry": 0.32, "Vzz_axis": "at right angles to c", "isotope": "191Ir", "quadrupole_coupling_size_MHz": 539, "highest_NQR_line_MHz": 274}, "Ge1": {"Vzz_1e21_V_per_m2": -1.89, "asymmetry": 0.0, "isotope": "73Ge", "quadrupole_coupling_size_MHz": 8.96, "highest_NQR_line_MHz": 1.49}, "Ge2": {"Vzz_1e21_V_per_m2": -4.41, "asymmetry": 0.11, "isotope": "73Ge", "quadrupole_coupling_size_MHz": 20.9, "highest_NQR_line_MHz": 3.48}}}, "ground_state": {"method": "r²SCAN", "program": "dft", "energy_above_hull_meV_per_atom": 0, "magnetic_order": "none"}, "notes_on_the_results": {"notes": ["By Löwdin's projections in the DFT code, Ir1's d orbitals hold 8.08 electrons, and dxy + dx²−y² − (dxz + dyz)/2 − dz² is −0.19, with z along the axis of Vzz; Ir2's d orbitals hold 8.07 electrons, and dxy + dx²−y² − (dxz + dyz)/2 − dz² is −0.17, with z along the axis of Vzz; Ir3's d orbitals hold 8.31 electrons, and dxy + dx²−y² − (dxz + dyz)/2 − dz² is −0.17, with z along the axis of Vzz. These counts move charge from anions to cations, so they compare only between sites with like neighbours, and to about 0.03 electron. A positive imbalance makes Vzz more positive, but uneven p orbitals, which aren't counted, often outweigh it.", "The gradient at Ir1, Ir2 and Ir3 is less sure than the known error says.", "At La, Mg, Ge1 and Ge2, a coarser mesh of k-points may change the gradient by up to a quarter, or by 0.04 × 10²¹ V/m² where it is small.", "Where the asymmetry is near 1, Vzz's sign and axis say little."]}, "run_times": {"this_property": ["r²SCAN single point with electric field gradients (10 atoms, 2,250 k-points): 3.6 min on 4 vCPUs (Intel Xeon).", "r²SCAN single point with electric field gradients on a coarser k-mesh as a check (10 atoms, 968 k-points): 62 s on 4 vCPUs (Intel Xeon).", "r²SCAN single point (10 atoms, 486 k-points): 37 s on 4 vCPUs (AMD EPYC).", "Together these used 21 vCPU-minutes."]}}